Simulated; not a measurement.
{"formula": "BaAlH4I", "space_group": "C2/m", "property": "refractive index and optical absorption", "method": {"name": "r²SCAN by independent particles, moved to HSE06's gap, without excitons, local fields, phonons or spin–orbit coupling", "program": "dft", "known_error": "In our tests on 54 crystals with direct gaps over 1.2 eV, it missed the refractive index measured below the gap by 3% on average, while Abbe numbers were about a quarter too high, and absorption near the edge was often only half the measured."}, "notes": ["If p, d or f levels of I form a band edge, spin–orbit coupling mixes them, which can brighten a weak or forbidden transition, though not one that parity forbids, and can shrink the spread between polarisations.", "The onsets rest on HSE06's gap, which is too narrow in such halides, and leave out excitons, which lower a real edge and so take back part of that error. In our tests on five, that gap lay from 1.5 eV under the measured edge of absorption to 0.3 above it.", "Coordinates of k are in the reciprocal axes of the conventional cell.", "The remaining notes are on the crystal's structure and ground state.", "The gap in r²SCAN is typically 20 to 30% too narrow, by our tests."], "caution": "Some of these results are doubtful; see the notes after them.", "values": {"refractive_index_at_long_wavelengths": 1.88, "electronic_permittivity": 3.52, "refractive_index_at_589_nm": 1.93, "refractive_index_at_589_nm_by_polarisation": {"at 17° from a": 1.92, "along b": 1.93, "at 18° from c": 1.94}, "birefringence_at_long_wavelengths": 0.023, "birefringence_at_589_nm": 0.027, "abbe_number": 23, "onset_of_direct_absorption_at_1_per_μm_eV": 4.73, "onset_above_band_gap_eV": 0.68, "onset_of_direct_absorption_at_10_per_μm_eV": 5.08, "direct_absorption_at_589_nm_per_μm": 0, "efficiency_of_an_ideal_solar_cell_0.5_μm_thick_by_direct_absorption_percent": 0.0}, "structure": {"cell": {"a": 12.991, "b": 6.585, "c": 6.629, "beta": 90.96}, "sites": [["Ba", "4i", 0.23, 0, 0.2768], ["Al", "4i", 0.0849, 0, 0.7239], ["H", "4i", 0.0371, 0, 0.3184], ["H", "4i", 0.1124, 0, 0.9606], ["H", "8j", 0.14, 0.1931, 0.6119], ["I", "4i", 0.3661, 0, 0.8143]], "relaxed_in": "r²SCAN", "starting_structure": "a calculated one from the Alexandria database"}, "ground_state": {"method": "r²SCAN", "program": "dft", "energy_above_hull_meV_per_atom": 28, "magnetic_order": "none"}, "notes_on_the_results": {"notes": ["Every transition is moved up by 0.56 eV, which makes the least direct gap 4.21 eV, as in HSE06. The band gap in HSE06 is 4.04 eV, and without phonons nothing is absorbed between the two.", "The transition across r²SCAN's least direct gap, at a point near k = (0.35, 0, 0.03), is weak: its Kane energy 2|p|²/m is 0.01 eV, as a mean over polarisations. The first transition at that point whose mean Kane energy is 1 eV or more lies 0.69 eV higher.", "Direct absorption that is under 1 per μm, but can still matter in a thick piece, begins at the least direct gap of 4.21 eV.", "Some polarisation reaches 1 per μm at 4.70 eV, and at 4.90 eV all of them do, a spread of 0.19 eV. The first polarisation lies along b and the last at 32° from a, 90° apart.", "Up to 11 eV, the mean ε₂, smoothed by 0.1 eV, has peaks of 6.0 at 6.5 eV and 6.0 at 7.7 eV.", "Spin–orbit coupling, which is left out, narrows the least direct gap by 0.13 eV, and may move the onsets by as much."]}, "run_times": {"this_property": ["HSE06 single point with band energies (14 atoms, 3×3×3 k-mesh, bands at 7 k-points): 29 s on 16 vCPUs (Intel Xeon).", "r²SCAN single point with independent-particle optics (14 atoms, 72 k-points, 36-point k-mesh for the optics, 99 bands, k·p interpolation between the k-points): 90 s on 4 vCPUs (Intel Xeon).", "r²SCAN single point with independent-particle optics (14 atoms, 72 k-points, 1 k-point for the optics, 39 empty bands): 22 s on 4 vCPUs (Intel Xeon).", "Together these used 15 vCPU-minutes."]}}